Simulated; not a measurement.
{"formula": "YGaO3", "space_group": "Pnma", "property": "point defect", "of": {"defect": "Mg on Ga's site"}, "method": {"name": "HSE06 supercell at one k-point, with the atoms held where r²SCAN left them after a search in PBEsol, and corrected for its size", "program": "VASP 6.6.1, with our DFT code for the band gap and the permittivities, and pydefect 0.10.1 for the correction", "known_error": "Only two deep acceptors' levels were checked, which were 0.06 and 0.13 eV deeper than measured; it binds localised holes less deeply than our study in r²SCAN, by up to 2 eV in the widest gaps."}, "notes": ["Charges from +3 to −1 were calculated, in a supercell of 80 atoms whose images lie 10.5 Å apart. There, at one mean-value k-point, away from Γ, VASP relaxed twelve defect structures with PBEsol, and then, with r²SCAN, the best at each charge that the defect held. A relaxation stops, often at its first step in the second functional, once it is predicted to gain under 4 meV more in the first or 8 meV in the second, and that gain is counted. One that runs out of steps may have up to 50 meV left. The size correction (after Kumagai and Oba) uses a static permittivity of 17.5 to 19.9 by axis.", "This Mg has no valence electron left to give once the defect's charge is −1, so at +1 the further holes are on the host's atoms, some of which may have formed a new bond. Only the nearest neighbours are listed, so longer bonds may be left out.", "The remaining notes are on the crystal's structure and ground state.", "The gap in r²SCAN is typically 20 to 30% too narrow, by our tests."], "caution": "Some of these results are doubtful; see the notes after them.", "structure": {"cell": {"a": 5.536, "b": 7.545, "c": 5.256}, "sites": [["Y", "4c", 0.0671, 0.25, 0.4821], ["Ga", "4a", 0, 0, 0], ["O", "4c", 0.4651, 0.25, 0.6057], ["O", "8d", 0.197, 0.5543, 0.6952]], "relaxed_in": "r²SCAN", "starting_structure": "a calculated one from the Materials Cloud three-dimensional crystals database, as copied in the data set Massive Atomic Diversity"}, "values": {"host_band_gap_eV": 5.82, "stable_charges": null, "transition_levels": [{"charges": "+1/-1", "above_valence_band_eV": null, "below_conduction_band_eV": null}]}, "ground_state": {"method": "r²SCAN", "program": "our DFT code", "energy_above_hull_meV_per_atom": 31, "magnetic_order": "none"}, "notes_on_the_results": {"notes": ["VASP then ran HSE06 on three of the defect's structures and on the perfect cell, with the atoms held. Those are the states that were stable in r²SCAN or might become so, and the hybrid hasn't tested any other charge. The valence-band top is the perfect cell's highest level, moved by r²SCAN's step from its k-point to the true top, and the gap of 5.8 eV is HSE06's by our DFT code.", "As the Fermi level rises through the gap, the defect's charge seems to go from +1 to −1. (+1/−1) isn't settled: at a charge of 0, the study in r²SCAN, with self-interaction taken out, traps its hole, and the hybrid binds it less than that study does, and by under 0.6 eV if at all, on a structure from that study. Whatever that state's energy, the charges +1 and −1 cross 0.58 eV above the valence-band top and 5.23 eV below the conduction-band bottom, so the acceptor level is at least that deep. The charge of +1 may not be stable at all, since the state at a charge of 0 may lie lower.", "Counting from the valence-band top, the study from r²SCAN's energies, in the same gap, has (+1/0) unsettled at 0.15 eV; (0/−1) at 0.87 eV. That study's energy at a charge of 0 isn't plain r²SCAN's, whose self-interaction tends to spread a carrier. The trapped hole's energy is taken from its orbital, as calculated in the same structure without that carrier.", "At a charge of −1, it has 6 O at 2.02 to 2.06 Å, where Ga had 6 O at 1.98 to 2.01 Å. At a charge of +1, it has 6 O at 1.94 to 2.09 Å, where Ga had 6 O at 1.98 to 2.01 Å, and one O atom has moved 0.9 Å off its site.", "At a charge of +1, HSE06 leaves a force of 0.8 eV/Å, net of any in the perfect cell, on an atom, so that state might gain up to some tenths of an eV by relaxing. With self-interaction taken out, the study in r²SCAN traps a hole 0.87 eV from the valence-band top, at a charge of 0. Methods can differ by half an eV or more on such a carrier, even on one structure.", "These further numbers aren't settled. A state at a charge of 0 isn't counted, since a carrier is bound less than in r²SCAN with its self-interaction taken out. If it is counted, then by HSE06's own states, at +1, 0 and −1, the metastable (0/−1) lies 0.47 eV above the valence-band top.", "HSE06 often makes so wide a gap too narrow, by a few tenths of an eV or, in the widest, by over 2 eV, so levels may lie further from one edge or both than is given, and one just inside the true gap may be missed."]}, "run_times": {"this_property": ["Our DFT code, r²SCAN single point (20 atoms, 54 k-points): 10 s on 4 vCPUs (AMD EPYC).", "Our DFT code, HSE06 single point with band energies (20 atoms, 24 k-points, bands at 2 k-points): 43 s on 16 vCPUs (AMD EPYC).", "Our DFT code, r²SCAN single point with band energies (20 atoms, 96 k-points, bands at 4 k-points): 16 s on 4 vCPUs (AMD EPYC).", "Our DFT code, r²SCAN DFPT Γ-point phonons, permittivity and Born charges with their ground state (20 atoms, 54 k-points, further k-points of its own for the field's response): 30 s on 16 vCPUs (AMD EPYC).", "pydefect, finite-size charge corrections, 20 runs: 2 to 4 s each on 4 vCPUs, summing to 54 s.", "Its runs, timed or not, include those on the perfect crystal, and the semilocal search for the defect's structures."]}}